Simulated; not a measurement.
{"material": "amorphous Fe₆₆Co₁₄P₁₀W₁₀", "nominal_atomic_percent": {"Co": 14.0, "Fe": 66.0, "P": 10.0, "W": 10.0}, "how_its_cells_were_made": "The learned potential PET-OMat-S 1.0 cooled 4 melts of about 100 atoms (starting temperature 1900 to 2200 K) at 21 to 71 K/ps, with its pressure corrected to DFT's, to 45% of their starting temperature, and then to 300 K in a few ps. VASP, in r²SCAN at one k-point, with collinear spin from a ferromagnetic start, then relaxed each glass's atoms and volume at 0 K. So fast a quench leaves more disorder than a real glass has, and the composition may really crystallise or unmix.", "cell": "Number 3 of 4. One cell's values scatter about the glass's.", "atoms_in_the_cell": {"Co": 14, "Fe": 66, "P": 10, "W": 10}, "structure": {"method": "A learned potential's quench, relaxed in r²SCAN by VASP.", "cubic_cell_side_angstrom": 10.676, "positions_angstrom": {"Co": [[5.31, 0.68, 5.31], [2.55, 8.15, 8.26], [2.58, 0.32, 3.07], [2.69, 2.52, 1.17], [5.88, 6.45, 6.03], [9.96, 8.15, 1.29], [9.32, 6.03, 4.39], [7.1, 0.41, 10.13], [4.65, 0.17, 9.43], [6.3, 2.24, 8.61], [1.69, 6.12, 7.14], [4.41, 1.76, 7.28], [6.05, 5.5, 8.28], [4.05, 4.5, 0.37]], "Fe": [[6.97, 1.35, 2.01], [8.54, 9.92, 7.99], [10.28, 5.27, 8.4], [9.26, 1.44, 0.91], [3.58, 7.39, 5.93], [1.86, 2.51, 3.43], [6.59, 4.53, 10.49], [2.92, 2.01, 9.35], [5.66, 8.91, 5.85], [7.08, 5.32, 4.15], [9.22, 9.81, 10.38], [2.97, 0.24, 0.74], [0.09, 4.29, 3.78], [7.76, 7.71, 5.08], [9.12, 5.71, 2.02], [5.14, 3.65, 2.35], [10.19, 8.38, 4.16], [4.59, 1.23, 2.83], [2.36, 10.23, 9.23], [5.9, 8.05, 1.29], [2.79, 1.05, 5.5], [8.36, 3.6, 7.78], [7.12, 1.65, 6.51], [1.51, 4.0, 9.64], [4.07, 8.59, 10.29], [3.69, 9.55, 4.52], [4.91, 7.73, 8.06], [6.19, 10.38, 7.75], [7.29, 7.94, 7.48], [9.98, 7.42, 6.69], [9.91, 1.96, 3.44], [1.23, 9.05, 2.47], [0.19, 9.43, 8.58], [8.16, 5.71, 6.65], [6.67, 8.8, 9.69], [7.93, 6.97, 0.33], [0.65, 1.56, 10.14], [7.99, 7.71, 2.75], [3.89, 3.07, 4.87], [2.24, 4.92, 4.99], [0.76, 2.6, 5.51], [10.56, 4.73, 6.19], [9.39, 3.77, 10.21], [0.76, 6.39, 2.56], [9.21, 10.25, 2.81], [5.39, 10.35, 0.94], [3.78, 9.01, 2.16], [1.17, 0.67, 7.34], [1.82, 7.84, 0.3], [1.57, 8.8, 5.94], [9.54, 1.36, 6.31], [0.16, 2.88, 8.02], [6.26, 5.73, 1.86], [0.66, 0.86, 1.85], [6.1, 3.96, 6.35], [9.16, 7.59, 9.02], [4.51, 3.8, 8.82], [4.6, 5.23, 4.27], [3.22, 6.03, 9.17], [10.53, 6.07, 0.03], [2.73, 7.22, 3.67], [7.8, 10.03, 5.71], [4.0, 5.19, 6.82], [2.77, 4.59, 2.69], [3.77, 6.64, 1.51], [6.22, 2.68, 4.21]], "P": [[5.31, 6.49, 10.35], [7.94, 1.16, 4.26], [10.16, 9.77, 6.32], [0.73, 7.15, 8.85], [1.93, 5.39, 0.72], [0.72, 9.91, 0.25], [0.81, 6.64, 5.02], [7.51, 2.53, 0.01], [8.16, 5.59, 9.12], [7.6, 9.6, 1.21]], "W": [[0.29, 3.54, 1.45], [8.16, 3.57, 2.38], [0.6, 0.17, 4.46], [2.41, 3.35, 7.16], [6.38, 9.87, 3.38], [3.7, 9.99, 7.1], [8.62, 3.47, 5.15], [8.99, 1.45, 8.86], [5.1, 2.14, 0.26], [5.38, 7.52, 3.71]]}}, "density": {"method": "The volume that VASP's r²SCAN gave after the learned potential's quench.", "known_error": "Against 31 measured amorphous metals it was 3% high on average, and its root-mean-square error in a change was 9%.", "g_per_cm3": 9.09}}